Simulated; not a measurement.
{"formula": "YbRh3B2", "space_group": "P6/mmm", "property": "electric field gradients and quadrupole couplings", "method": {"name": "r²SCAN", "program": "dft", "known_error": "In our tests on 74 crystals, none a known magnet or with a U, 83 quadrupole couplings lay typically 10% from the measured ones, but small ones can be far off, and in four salts with nearly degenerate d orbitals Fe's Mössbauer splittings were mostly 1.6 to 3 times too large."}, "notes": ["The gradients are for atoms at rest. Vzz is the tensor's principal value of largest size. A coupling is the size of eQVzz/h, for the isotope's tabulated quadrupole moment Q (Stone, IAEA, INDC(NDS)-0833, 2021).", "Spin–orbit coupling is left out, which can move the gradients at and beside Yb. In our tests it moved some heavy elements' by next to nothing, and Bi's in Bi₂Se₃ by over half.", "The gradients are those of the magnetic state, whose order, uneven filling of the orbitals or slight distortion can give a site a gradient or an asymmetry that the structure's symmetry forbids. Where it makes a site's atoms differ, the largest is given. An NQR line leaves out the hyperfine field of that order, which would split it.", "The remaining notes are on the crystal's structure and ground state.", "r²SCAN binds trivalent Yb too weakly, by about 0.6 eV for each Yb atom beyond its usual error, and divalent YbCl₂ by 0.4, in our tests against measurement. It also puts Yb's filled 4f levels too high, which narrows the gap of a compound of divalent Yb or closes it."], "caution": "Some of these results are doubtful; see the notes after them.", "structure": {"cell": {"a": 5.532, "c": 2.936}, "sites": [["Yb", "1a", 0, 0, 0], ["Rh", "3g", 0.5, 0, 0.5], ["B", "2c", "1/3", "2/3", 0]], "relaxed_in": "r²SCAN", "starting_structure": "a calculated one from the Materials Project"}, "values": {"sites": {"Yb": {"Vzz_1e21_V_per_m2": null}, "Rh": {"Vzz_1e21_V_per_m2": 3.32, "asymmetry": 0.59}, "B": {"Vzz_1e21_V_per_m2": 0.05, "asymmetry": 0.0, "Vzz_axis": "along c", "isotope": "11B", "quadrupole_coupling_size_MHz": 0.053, "highest_NQR_line_MHz": 0.027}}}, "ground_state": {"method": "r²SCAN", "program": "dft", "energy_above_hull_meV_per_atom": 0, "magnetic_order": "antiferromagnetic", "kind_of_order_is_decided_in_this_method": false}, "notes_on_the_results": {"notes": ["In 10²¹ V/m², Vzz comes out as +17.6 (asymmetry 0.00) at Yb. That isn't given as a value, since the f shell may be partly filled, and this calculation can't be relied on for which of its orbitals are filled.", "By Löwdin's projections, B's p orbital along the axis of Vzz holds 0.79 electrons, and the two across it 0.84 each on average. These counts move charge from anions to cations, so they compare only between sites with like neighbours, and to about 0.03 electron. In our tests an imbalance of under 0.2 electron followed the gradient poorly.", "At Rh, a coarser mesh of k-points may change the gradient by up to a quarter, or by 0.04 × 10²¹ V/m² where it is small.", "The remaining notes are on the crystal's structure and ground state.", "The magnetic order is undecided, since the lowest states are too close to rank with confidence. DFT often gives a metal weak moments that the real one lacks, so this one's may not be real.", "Spin–orbit coupling takes the ground state's density of states at the Fermi level from 0.65 to 1.09 per eV per atom. So large a change may come from a sharp peak, and is then unreliable."]}, "run_times": {"this_property": ["r²SCAN single point with electric field gradients, 2 runs (12 atoms, spin-polarised): 35 s (9×9×9 k-mesh) and 5.4 min (1,584 k-points) on 16 vCPUs (AMD EPYC).", "r²SCAN single point (12 atoms, 9×9×9 k-mesh, spin-polarised): 37 s on 16 vCPUs (AMD EPYC).", "Together these used 1.8 vCPU-hours."]}}